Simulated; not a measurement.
{"material": "amorphous P₉Te₆₅Se₂₆", "family": "selector and phase-change alloys", "design": {"base": "Te", "second": "Se", "second_percent": 26, "third": "P", "third_percent": 9, "fourth": null, "fourth_percent": 0}, "nominal_atomic_percent": {"P": 9.0, "Se": 26.0, "Te": 65.0}, "method": "One cell of this glass, which learned potentials quenched from the melt and DFT then relaxed. One cell's values scatter about the glass's. The melts were cooled under a load, which was chosen to bring six trial glasses near their measured densities. So fast a quench leaves more disorder than a real glass has, and the composition may really crystallise or unmix. VASP then calculated the cells in r²SCAN+rVV10 at one k-point, without spin. A cell counts as relaxed if no force is over 0.15 eV/Å. A learned potential proposes how the ions follow a strain or a field, and directions in which it slides are pinned. That can leave one cell's modulus a fifth too high. The moduli are Voigt's averages, an upper bound. Neighbours are counted within 0.4 Å of the sum of their covalent radii but not across four-membered rings, and their means are over the atoms. The mean bond length averages each kind of bond's median. The formation energy is from the elements' crystals and molecules, whose runs had their own cutoff and k-meshes, with no correction. The electrons' responses are plain r²SCAN's. The spectrum is of independent electrons on a finer mesh, with the empty bands raised by HSE06's shift. Tauc's line is fitted where α is 100,000 to 400,000 per cm. The index is at 1550 nm, from that spectrum alone. The index leaves out the defects' absorption, below the Tauc gap or under 0.25 eV in r²SCAN. A nearly gapless cell's index can be a fifth from the others'.", "check_against_measurements": {"summary": "Against measurements on chalcogenide films and glasses, this method's mean error, and its root-mean-square error in a change, were: density 3% low and 4% (32 cases, and 1 with no value); Young's modulus 14% low and 20% (32 cases); index 7% high and 11% (18 cases); dielectric constant κ 4% high and 24% (8 cases, and 2 with no value); Tauc gap 22% low and 29% (27 cases). Over amorphous materials of all sorts, they were 1% high and 2% for 50 bond lengths, and 1% high and 13% for 53 coordination numbers. Between like materials the Tauc gap did no better than predicting no change. There were too few cases to judge dielectric constant κ. No formation energy or thermal conductivity was compared.", "properties": {"density": {"bar": "met", "least_change_taken_as_resolved": "10%"}, "Young's modulus": {"bar": "missed, with an error in a change of 20%, against a bar of 13% and 44% for predicting no change", "least_change_taken_as_resolved": "22%"}, "refractive index": {"bar": "missed, with an error in a change of 11%, against a bar of 3.5% and 22% for predicting no change", "least_change_taken_as_resolved": "13%"}, "mean bond length": {"bar": "missed, with an error in a change of 2.7% among films, against a bar of 2% and 22% for predicting no change", "least_change_taken_as_resolved": "4%"}, "mean coordination number": {"bar": "missed, with an error in a change of 13% (15% among films), against a bar of 10% and 69% for predicting no change", "least_change_taken_as_resolved": "17%"}}, "failed": {"Tauc gap, between like materials": "an error in a change of 29%, against a bar of 9% and 24% for predicting no change"}}, "atoms_in_the_cell": {"P": 10, "Se": 26, "Te": 66}, "density_g_per_cm3": 5.182, "youngs_modulus_gpa": 18.907, "mean_coordination": 2.333, "mean_bond_length_angstrom": 2.678, "formation_energy_ev_per_atom": 0.101, "refractive_index": 4.276, "tauc_gap_ev": 0.709, "bulk_modulus_gpa": 14.869, "shear_modulus_gpa": 7.339, "electronic_dielectric_constant": 19.705, "hse06_gap_between_levels_at_gamma_ev": 0.595, "failures": [], "structure_from_the_learned_potential": {"cubic_cell_side_angstrom": 14.996, "positions_angstrom": {"P": [[6.374, 7.863, 0.191], [4.592, 10.835, 9.368], [9.898, 14.29, 2.282], [6.29, 3.031, 3.81], [5.302, 13.967, 8.366], [3.963, 0.968, 4.427], [3.093, 14.006, 8.626], [7.353, 14.538, 4.44], [8.397, 8.714, 0.72], [11.365, 12.842, 14.761]], "Se": [[0.463, 6.386, 12.916], [10.058, 7.402, 0.124], [2.347, 0.27, 7.008], [5.633, 1.067, 9.085], [5.127, 13.965, 4.33], [14.249, 2.817, 0.3], [9.683, 14.449, 0.0], [8.175, 14.177, 6.407], [11.545, 12.697, 2.072], [3.556, 0.897, 14.319], [9.711, 2.08, 6.897], [5.497, 12.711, 10.304], [8.071, 1.585, 3.534], [12.104, 1.879, 14.986], [7.058, 7.687, 13.02], [8.755, 9.228, 2.82], [0.143, 6.56, 3.213], [4.624, 2.132, 2.507], [1.63, 4.908, 6.597], [8.469, 10.907, 0.058], [2.635, 11.806, 8.33], [5.326, 2.265, 5.748], [8.047, 13.031, 2.877], [10.244, 11.507, 11.49], [13.29, 13.998, 14.362], [2.473, 14.762, 10.647]], "Te": [[4.933, 12.386, 13.785], [3.324, 3.558, 11.834], [11.935, 6.714, 9.816], [8.133, 0.657, 9.907], [7.596, 10.995, 6.344], [1.666, 9.066, 6.208], [6.751, 7.543, 3.956], [7.295, 0.037, 12.429], [13.629, 13.334, 11.805], [14.475, 8.396, 11.058], [2.036, 6.958, 9.88], [11.027, 14.675, 10.935], [11.402, 13.257, 7.956], [14.038, 1.396, 8.399], [12.482, 9.394, 1.861], [5.703, 4.924, 8.186], [3.618, 9.911, 11.539], [1.888, 13.395, 3.455], [1.41, 12.564, 12.263], [1.0, 4.071, 3.094], [7.913, 11.427, 12.614], [0.314, 10.879, 14.322], [8.946, 11.283, 9.046], [0.311, 2.357, 12.923], [3.535, 6.74, 7.384], [14.838, 3.025, 5.411], [9.435, 5.666, 9.044], [13.907, 7.53, 0.094], [2.47, 9.226, 14.935], [0.593, 0.665, 2.347], [12.632, 7.512, 6.127], [1.552, 2.279, 9.847], [0.578, 13.193, 5.895], [11.558, 0.939, 5.611], [12.112, 3.422, 4.135], [4.858, 7.368, 11.705], [4.457, 5.822, 4.531], [4.671, 4.455, 14.555], [13.898, 12.329, 8.786], [12.545, 6.37, 3.558], [12.588, 9.121, 13.155], [14.706, 10.912, 2.556], [3.277, 7.607, 2.728], [3.607, 9.953, 4.54], [13.905, 4.568, 11.906], [7.319, 2.528, 13.757], [9.473, 4.485, 3.046], [12.07, 2.162, 10.114], [10.6, 7.299, 12.355], [0.348, 4.844, 8.914], [14.304, 10.639, 5.368], [10.8, 4.102, 0.019], [5.872, 4.307, 10.864], [11.315, 11.859, 5.4], [5.467, 14.585, 0.457], [2.398, 5.592, 0.608], [10.339, 9.309, 5.97], [7.474, 9.029, 9.828], [4.051, 11.134, 1.121], [6.747, 5.535, 1.124], [1.47, 14.565, 14.894], [9.449, 3.891, 12.624], [12.812, 9.626, 9.027], [6.832, 8.426, 7.149], [10.907, 4.422, 6.984], [8.683, 5.911, 5.359]]}}, "structure_relaxed_by_dft": {"cubic_cell_side_angstrom": 15.119, "positions_angstrom": {"P": [[6.377, 8.125, 0.103], [4.496, 11.034, 9.487], [10.078, 14.425, 2.423], [6.468, 3.282, 3.675], [5.37, 14.076, 8.644], [4.366, 0.945, 4.52], [3.154, 14.207, 8.718], [7.579, 14.721, 4.577], [8.443, 8.815, 0.711], [11.726, 12.864, 0.005]], "Se": [[0.192, 6.274, 12.981], [10.038, 7.403, 0.172], [2.572, 0.354, 7.054], [5.713, 1.081, 9.376], [5.4, 14.001, 4.598], [14.317, 2.883, 0.15], [9.909, 14.359, 0.133], [8.366, 14.179, 6.607], [11.928, 13.025, 2.329], [3.817, 0.778, 14.422], [9.884, 1.786, 6.897], [5.33, 12.861, 10.61], [8.527, 2.42, 3.225], [12.155, 1.914, 0.164], [7.036, 7.752, 13.078], [8.836, 9.223, 2.84], [0.224, 6.674, 3.135], [4.954, 2.015, 2.511], [1.503, 5.228, 6.439], [8.738, 10.998, 0.116], [2.674, 12.011, 8.326], [5.896, 2.246, 5.658], [8.269, 13.14, 3.04], [10.259, 11.504, 11.583], [13.471, 14.157, 14.523], [2.38, 14.934, 10.661]], "Te": [[5.108, 12.293, 14.191], [3.094, 3.578, 11.927], [11.766, 6.668, 9.88], [8.171, 0.57, 10.121], [7.409, 11.246, 6.62], [1.584, 9.314, 6.203], [6.716, 7.709, 3.961], [7.452, 15.075, 12.698], [13.751, 13.365, 11.981], [14.36, 8.321, 11.111], [1.884, 7.113, 9.847], [11.119, 14.458, 11.065], [11.486, 13.156, 8.059], [13.82, 1.297, 8.282], [12.648, 9.44, 1.911], [5.033, 4.473, 8.15], [3.47, 9.983, 11.557], [1.913, 13.74, 3.455], [1.476, 12.613, 12.522], [1.074, 4.115, 2.898], [7.986, 11.518, 12.854], [0.422, 10.678, 14.271], [8.689, 11.702, 9.111], [0.169, 2.332, 12.921], [3.512, 6.885, 7.316], [15.022, 3.181, 5.38], [9.271, 5.479, 9.219], [13.925, 7.54, 0.073], [2.679, 9.235, 0.059], [0.66, 0.887, 2.293], [12.805, 7.759, 6.124], [1.769, 2.43, 9.804], [0.612, 13.469, 5.868], [12.03, 0.85, 5.978], [12.392, 3.637, 4.371], [4.845, 7.546, 11.65], [4.462, 5.899, 4.613], [4.646, 4.491, 14.667], [13.983, 12.267, 8.82], [12.703, 6.432, 3.556], [12.49, 9.033, 13.227], [14.89, 11.031, 2.443], [3.161, 7.617, 2.73], [3.542, 10.038, 4.44], [13.875, 4.483, 11.791], [7.242, 2.512, 13.862], [9.521, 4.806, 2.969], [11.994, 1.932, 10.159], [10.563, 7.14, 12.498], [0.361, 4.981, 8.858], [14.442, 10.939, 5.237], [10.903, 4.136, 15.09], [5.62, 4.359, 10.777], [11.313, 11.909, 5.423], [5.581, 14.538, 0.627], [2.281, 5.627, 0.491], [10.5, 9.312, 5.925], [8.614, 9.028, 9.656], [3.939, 11.267, 1.417], [6.395, 5.823, 1.247], [1.6, 14.78, 14.933], [9.45, 3.756, 12.795], [12.816, 9.608, 9.02], [7.159, 8.502, 7.378], [10.704, 4.372, 7.002], [8.583, 5.956, 5.347]]}}, "run_times": ["melt and quench on a learned NEP in LAMMPS, and an anneal on PET-MAD-S 1.6, 6 runs (98 to 102 atoms): 818 to 1,886 s each on 4 vCPUs (AMD EPYC).", "r²SCAN+rVV10 relaxation in VASP, 6 runs (98 to 102 atoms): 1,033 to 2,564 s each on 16 vCPUs (AMD EPYC, Intel Xeon).", "r²SCAN response to a field in VASP, with no result, 2 runs: 68 to 95 s each on 16 vCPUs (AMD EPYC, Intel Xeon).", "r²SCAN+rVV10 elastic constants in VASP, 4 runs (98 to 102 atoms): 1,258 to 2,364 s each on 16 vCPUs (AMD EPYC, Intel Xeon).", "HSE06 levels in VASP, 3 runs (98 to 102 atoms): 229 to 342 s each on 16 vCPUs (AMD EPYC, Intel Xeon).", "r²SCAN optical spectrum in VASP, 3 runs (98 to 102 atoms): 645 to 779 s each on 16 vCPUs (AMD EPYC).", "r²SCAN response to a field in VASP (102 atoms): 5,766 s on 16 vCPUs (AMD EPYC).", "r²SCAN+rVV10 force constants in VASP (102 atoms): 844 s on 16 vCPUs (Intel Xeon).", "r²SCAN+rVV10 elastic constants in VASP, with no result: 359 s on 16 vCPUs (Intel Xeon)."]}